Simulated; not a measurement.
{"formula": "SeICl", "space_group": "P1", "property": "electric field gradients and quadrupole couplings", "method": {"name": "r²SCAN+rVV10", "program": "dft", "known_error": "In our tests on 74 crystals, 83 quadrupole couplings of various elements lay typically 10% from the measured ones, and within 25% four times in five, though small ones can be far off."}, "notes": ["The gradients are for atoms at rest. Vzz is the tensor's principal value of largest size. A coupling is the size of eQVzz/h, for the isotope's tabulated quadrupole moment Q (Stone, IAEA, INDC(NDS)-0833, 2021). A site's number counts its element's sites in the structure's order.", "Spin–orbit coupling is left out, which can move the gradients at and beside I. In our tests it moved some heavy elements' by next to nothing, and Bi's in Bi₂Se₃ by over half."], "caution": "The crystal's structure or ground state is in some doubt; see the notes after the results.", "structure": {"cell": {"a": 5.619, "b": 6.479, "c": 5.993, "alpha": 81.5, "beta": 86.54, "gamma": 86.28}, "sites": [["Se", "1a", 0, 0, 0], ["Se", "1a", 0.1476, 0.3192, 0.0653], ["I", "1a", 0.239, 0.5446, 0.6745], ["I", "1a", 0.7592, 0.5326, 0.1685], ["Cl", "1a", 0.3658, 0.811, 0.2798], ["Cl", "1a", 0.7169, 0.1221, 0.769]], "relaxed_in": "r²SCAN+rVV10", "starting_structure": "a calculated one from the Open Quantum Materials Database"}, "values": {"sites": {"Se1": {"Vzz_1e21_V_per_m2": -83.7, "asymmetry": 0.34}, "Se2": {"Vzz_1e21_V_per_m2": -25.3, "asymmetry": 0.27}, "I1": {"Vzz_1e21_V_per_m2": 146, "asymmetry": 0.05, "isotope": "127I", "quadrupole_coupling_size_MHz": 2433, "highest_NQR_line_MHz": 730}, "I2": {"Vzz_1e21_V_per_m2": 139, "asymmetry": 0.12, "isotope": "127I", "quadrupole_coupling_size_MHz": 2310, "highest_NQR_line_MHz": 691}, "Cl1": {"Vzz_1e21_V_per_m2": -11.0, "asymmetry": 0.4, "Vzz_axis": "at 85° to its shortest bond (to I)", "isotope": "35Cl", "quadrupole_coupling_size_MHz": 21.6, "highest_NQR_line_MHz": 11.1}, "Cl2": {"Vzz_1e21_V_per_m2": 32.6, "asymmetry": 0.12, "Vzz_axis": "towards a neighbouring Se", "isotope": "35Cl", "quadrupole_coupling_size_MHz": 64.3, "highest_NQR_line_MHz": 32.2}}}, "ground_state": {"method": "r²SCAN+rVV10", "program": "dft", "energy_above_hull_meV_per_atom": 50, "magnetic_order": "none"}, "notes_on_the_results": {"notes": ["By Löwdin's projections, Cl1's p orbital along the axis of Vzz holds 1.94 electrons, and the two across it 1.74 each on average; Cl2's p orbital along the axis of Vzz holds 1.36 electrons, and the two across it 1.95 each on average. These counts move charge from anions to cations, so they compare only between sites with like neighbours, and to about 0.03 electron. In our tests such counts followed large changes of a gradient, but not always those of about 10%.", "The remaining notes are on the crystal's structure and ground state.", "At its size, the gap in r²SCAN+rVV10 is typically 20 to 40% too narrow, by our tests, and can be under half the real one."]}, "run_times": {"this_property": ["r²SCAN+rVV10 single point with electric field gradients (6 atoms, 192 k-points): 15 s on 16 vCPUs (Intel Xeon).", "r²SCAN+rVV10 single point (6 atoms, 192 k-points): 18 s on 16 vCPUs (Intel Xeon).", "Together these used 8.8 vCPU-minutes."]}}